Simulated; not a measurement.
{"formula": "TbTaO4", "space_group": "P2/c", "property": "electric field gradients and quadrupole couplings", "method": {"name": "r²SCAN", "program": "our DFT code", "known_error": "In our tests on 74 crystals, 83 quadrupole couplings of various elements lay typically 10% from the measured ones, and within 25% four times in five, though small ones can be far off."}, "notes": ["The gradients are for atoms at rest. Vzz is the tensor's principal value of largest size. A coupling is the size of eQVzz/h, for the isotope's tabulated quadrupole moment Q (Stone, IAEA, INDC(NDS)-0833, 2021). A site's number counts its element's sites in the structure's order.", "Spin–orbit coupling is left out, which can move the gradients at and beside Ta. In our tests it moved some heavy elements' by next to nothing, and Bi's in Bi₂Se₃ by over half.", "Any hyperfine field from the 4f moments of Tb is left out.", "The remaining notes are on the crystal's structure and ground state.", "Tb is calculated as trivalent, with its 4f electrons held in the core, so their moment and levels are left out. Its PAW file is pslibrary's, regenerated with an added f projector that was set by agreement with VASP.", "Tb's filled 4f level can really lie above the anions' bands, and narrow the gap greatly.", "The gap in r²SCAN is usually too narrow, unless a real 4f level lies inside it.", "The ground state's values with spin–orbit coupling are our DFT code's without it, plus the changes that VASP finds in r²SCAN, since our DFT code can't add it with our PAW files that hold 4f electrons in the core."], "caution": "Some of these results are doubtful; see the notes after them.", "values": {"sites": {"Tb": {"Vzz_1e21_V_per_m2": null}, "Ta": {"Vzz_1e21_V_per_m2": -29.7, "asymmetry": 0.23, "isotope": "181Ta", "quadrupole_coupling_size_MHz": 2279, "highest_NQR_line_MHz": 486}, "O1": {"Vzz_1e21_V_per_m2": -0.99, "asymmetry": 0.95, "Vzz_axis": "at 65° to its shortest bond (to Ta)", "isotope": "17O", "quadrupole_coupling_size_MHz": 0.611, "highest_NQR_line_MHz": 0.163}, "O2": {"Vzz_1e21_V_per_m2": 1.68, "asymmetry": 0.96, "Vzz_axis": "at 32° to its shortest bond (to Ta)", "isotope": "17O", "quadrupole_coupling_size_MHz": 1.04, "highest_NQR_line_MHz": 0.278}}}, "structure": {"cell": {"a": 5.13, "b": 5.462, "c": 5.323, "beta": 96.57}, "sites": [["Tb", "2e", 0, 0.2352, 0.25], ["Ta", "2f", 0.5, 0.6945, 0.25], ["O", "4g", 0.252, 0.0838, 0.6008], ["O", "4g", 0.2684, 0.4381, 0.9902]], "relaxed_in": "r²SCAN", "starting_structure": "a calculated one from the Materials Project"}, "ground_state": {"method": "r²SCAN", "program": "our DFT code", "energy_above_hull_meV_per_atom": 0, "magnetic_order_without_4f_moments": "none"}, "notes_on_the_results": {"notes": ["In 10²¹ V/m², Vzz comes out as −8.2 (asymmetry 0.35) at Tb. That isn't given as a value, since the 4f electrons are frozen as a round shell, which leaves out their own gradient.", "By Löwdin's projections, O1's p orbital along the axis of Vzz holds 1.67 electrons, and the two across it 1.63 each on average; O2's p orbital along the axis of Vzz holds 1.64 electrons, and the two across it 1.68 each on average. These counts move charge from anions to cations, so they compare only between sites with like neighbours, and to about 0.03 electron. In our tests an imbalance of under 0.2 electron followed the gradient poorly.", "Where the asymmetry is near 1, Vzz's sign and axis say little."]}, "run_times": {"this_property": ["Our DFT code, r²SCAN single point with electric field gradients (12 atoms, 280 k-points): 20 s on 4 vCPUs (AMD EPYC).", "Our DFT code, r²SCAN single point (12 atoms, 280 k-points): 28 s on 4 vCPUs (AMD EPYC).", "Together these used 3.2 vCPU-minutes."]}}